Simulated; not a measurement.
{"formula": "BiMnSe2Cl", "space_group": "C2/m", "property": "band gap", "method": {"name": "HSE06, without phonons or spin–orbit coupling, but for the values that name the coupling", "program": "dft", "known_error": "In our tests on 44 magnetic insulators of 3d metals, HSE06 missed the measured gap, mostly an edge of absorption, by 0.7 eV on average, and was usually too wide."}, "notes": ["Whether the gap is direct is judged in the zone of the magnetic cell, which is twice as large as the crystal's primitive cell and folds its bands.", "That is with the moments along c, and is only an estimate, since a magnet's band edges may be other states in the two methods.", "The remaining notes are on the crystal's structure and ground state.", "r²SCAN+rVV10 can choose the wrong magnetic order, or give one to a crystal that really has none."], "caution": "The crystal's structure or ground state is in some doubt; see the notes after the results.", "values": {"band_gap_eV": 1.9, "gap_type": "indirect", "least_direct_gap_eV": 2.02, "band_gap_with_spin_orbit_eV": 1.41}, "structure": {"cell": {"a": 12.859, "b": 3.967, "c": 9.713, "beta": 92.49}, "sites": [["Bi", "4i", 0.2756, 0, 0.2943], ["Mn", "2a", 0, 0, 0], ["Mn", "2c", 0, 0, 0.5], ["Se", "4i", 0.0762, 0, 0.7532], ["Se", "4i", 0.365, 0, 0.5549], ["Cl", "4i", 0.3762, 0, 0.9312]], "relaxed_in": "r²SCAN+rVV10", "starting_structure": "a calculated one, made by putting other elements into a structure from the Materials Project or the Crystallography Open Database and relaxing it with the learned potential PET-OMat"}, "ground_state": {"method": "r²SCAN+rVV10", "program": "dft", "energy_above_hull_meV_per_atom": 15, "band_gap_eV": 1.31, "band_gap_with_spin_orbit_eV": 0.82, "magnetic_order": "antiferromagnetic"}, "notes_on_the_results": {"notes": ["The gap with spin–orbit coupling is HSE06's, less the 0.49 eV that the coupling takes from the gap in r²SCAN+rVV10 on this structure.", "The remaining notes are on the crystal's structure and ground state.", "The ground state's band edges weren't searched for again with spin–orbit coupling, so its gap with that may be too wide."]}, "run_times": {"this_property": ["HSE06 single point with band energies (20 atoms, 18 k-points, bands at 5 k-points, spin-polarised): 39 s on 16 vCPUs (AMD EPYC)."]}}